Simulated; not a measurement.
{"formula": "RhGa", "space_group": "Pm-3m", "property": "relaxed structure and ground state", "method": {"name": "BEEF-vdW", "program": "VASP 6.6.1", "in_general": "The crystal is relaxed with density functional theory in VASP, a plane-wave PAW code, using BEEF-vdW, a nonlocal van der Waals functional that was trained on molecules, solids and surfaces, with spin. DFT starts from a learned potential's guess (PET-MAD or PET-OMat) where that lies near the starting structure, and from the starting structure too where the guess goes far. A few collinear magnetic orders are tried wherever a moment survives, and the relaxation keeps the starting symmetry unless such an order lowers it. All this is at 0 K, for perfectly ordered crystals, without zero-point energy, spin–orbit coupling or a Hubbard U. VASP gives the energies, forces and stresses, and our own optimiser moves the atoms and the cell, with the stress corrected for the finite cutoff."}, "structure": {"cell": {"a": 3.053}, "sites": [["Rh", "1a", 0, 0, 0], ["Ga", "1b", 0.5, 0.5, 0.5]], "relaxed_in": "BEEF-vdW", "starting_structure": "a measured one from the Crystallography Open Database", "before_relaxation": {"space_group": "Pm-3m", "cell": {"a": 3.003}, "sites": [["Rh", "1a", 0, 0, 0], ["Ga", "1b", 0.5, 0.5, 0.5]]}}, "values": {"volume_Å3_per_atom": 14.23, "density_g_per_cm3": 10.07, "formation_energy_eV_per_atom": -0.655, "band_gap_eV": 0.0, "magnetic_order": "none"}, "measured": ["Measured at an unlisted temperature: a = 3.003 Å (Schulz et al., Journal of Phase Equilibria, 1991; COD 1540930). The relaxed volume is 5.1% larger."], "notes_on_the_results": {"notes": ["Relaxed RhGa: space group Pm-3m, 2 atoms in the primitive cell, 14.23 Å³ per atom, 10.07 g/cm³", "Neighbours: Rh has 8 Ga at 2.64 Å and 6 Rh at 3.05 Å. Ga has 8 Rh at 2.64 Å and 6 Ga at 3.05 Å.", "Formation energy: −0.655 eV per atom, from fcc Rh (space group Fm-3m) and α-Ga (space group Cmce).", "Magnetism: no moments. No lower state came from starting with parallel spins.", "Band gap (BEEF-vdW): none, so it is a metal. The density of states at the Fermi level, averaged over about 0.1 eV, is 0.34 per eV per atom."]}, "run_times": {"this_calculation": ["VASP, BEEF-vdW single point, 3 runs (2 atoms, light settings): from 13 s (256 k-points, spin-polarised) to 21 s (1,372 k-points, spin-polarised) on 16 vCPUs, summing to 48 s.", "The learned potential PET-OMat, finite-difference Hessian to precondition DFT's relaxation, 2 runs (2 atoms): 8 s each on 4 vCPUs (Intel Xeon).", "VASP, BEEF-vdW relaxation, 2 runs (2 atoms, 3 steps): 30 s (13×13×13 k-mesh) and 58 s (4,000 k-points) on 16 vCPUs (AMD EPYC).", "VASP, BEEF-vdW single point with band energies (2 atoms, 1,458 k-points, bands at 140 k-points): 20 s on 16 vCPUs (Intel Xeon).", "Together these used 43 vCPU-minutes."]}}